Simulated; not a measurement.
{"formula": "CaRu2Sb3", "space_group": "Cmcm", "property": "Mössbauer parameters", "of": {"nucleus": "99Ru"}, "method": {"name": "r²SCAN", "program": "dft", "known_error": "In our tests its isomer shifts missed 11 measured ones by 0.06 mm/s on average, of a range of 1.9."}, "notes": ["The parameters are for atoms at rest. Velocities are for the γ ray of 89.4 keV. The coupling is eQVzz, for the excited level's tabulated quadrupole moment Q of +231 mb (Stone, IAEA, INDC(NDS)-0833, 2021). A site's number counts its element's sites in the structure's order.", "The isomer shift is against Ru metal, from the density at the nucleus by a straight line that is fitted to the measured shifts of 11 sites. Four of those are complex ions, which we calculated in salts of our own choice. We haven't compared this nucleus's calculated couplings with measured ones.", "Spin–orbit coupling is left out, which can move the gradients at and beside Sb. In our tests it moved some heavy elements' by next to nothing, and Bi's in Bi₂Se₃ by over half."], "structure": {"cell": {"a": 4.438, "b": 13.203, "c": 8.842}, "sites": [["Ca", "4c", 0, 0.1873, 0.25], ["Ru", "4a", 0, 0, 0], ["Ru", "4c", 0, 0.4834, 0.25], ["Sb", "4c", 0, 0.8789, 0.25], ["Sb", "8f", 0, 0.3784, 0.5203]], "relaxed_in": "r²SCAN", "starting_structure": "a calculated one from the Alexandria database"}, "values": {"sites": {"Ru1": {"isomer_shift_mm_per_s": -0.66, "quadrupole_coupling_mm_per_s": -0.59, "Vzz_1e21_V_per_m2": -7.58, "asymmetry": 0.18, "Vzz_axis": "at 70° to its shortest bond (to Sb)"}, "Ru2": {"isomer_shift_mm_per_s": -0.62, "quadrupole_coupling_mm_per_s": -0.38, "Vzz_1e21_V_per_m2": -4.92, "asymmetry": 0.38, "Vzz_axis": "along b"}}, "mean_isomer_shift_mm_per_s": -0.64}, "ground_state": {"method": "r²SCAN", "program": "dft", "energy_above_hull_meV_per_atom": 111, "magnetic_order": "none"}, "notes_on_the_results": {"notes": ["By Löwdin's projections, Ru1's d orbitals hold 7.58 electrons, and dxy + dx²−y² − (dxz + dyz)/2 − dz² is −0.31, with z along the axis of Vzz; Ru2's d orbitals hold 7.56 electrons, and dxy + dx²−y² − (dxz + dyz)/2 − dz² is −0.23, with z along the axis of Vzz. These counts move charge from anions to cations, so they compare only between sites with like neighbours, and to about 0.03 electron. A positive imbalance makes Vzz more positive, but uneven p orbitals, which aren't counted, often outweigh it."]}, "run_times": {"this_property": ["r²SCAN single point with electric field gradients, 2 runs (12 atoms): 12 s (400 k-points) and 18 s (750 k-points) on 16 vCPUs (AMD EPYC).", "r²SCAN single point (12 atoms, 400 k-points): 15 s on 16 vCPUs (AMD EPYC).", "Together these used 12 vCPU-minutes."]}}